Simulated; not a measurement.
{"formula": "Tl2WBr4Cl2", "space_group": "C2/m", "property": "magnetic ordering temperature, exchange couplings and magnons", "method": {"name": "r²SCAN+U+rVV10 (U = 3 eV on W) fit to collinear orders' energies, with a classical Monte Carlo", "program": "The DFT code and UppASD 6.0.2", "known_error": "On oxides and fluorides with a U it was mostly too low, and came within a quarter of the measured ordering temperature for 7 of 9 in our first test but only 1 of 11 in a second, where it gave 0.1 to 2 times the measured one, and it was far too high for a ferromagnetic iodide."}, "notes": ["The couplings are from the energies of collinear orders, with the relaxed crystal held. 13 runs were made, in cells of up to 36 atoms. The k-meshes have 12 to 24 points.", "The magnons are from linear spin-wave theory without anisotropy.", "The Curie–Weiss temperature is much rougher than an ordering temperature, and can have the wrong sign where couplings compete.", "A coupling's neighbours are the number of such pairs that an atom of its first site has, on average.", "With the same couplings, quantum spins S would have mean-field and Curie–Weiss temperatures (S + 1)/S times as large as these classical ones.", "With a U the couplings and magnons may still be too strong. Classical spins order too low, which can hide that in the temperature.", "The values leave out spin–orbit coupling.", "The remaining notes are on the crystal's structure and ground state.", "The magnetic orders were compared without spin–orbit coupling, which is strong on W, and can change which is lowest.", "r²SCAN+U+rVV10 can choose the wrong magnetic order, or give one to a crystal that really has none.", "With a U, an order of the d orbitals can distort a crystal far more than it really does."], "caution": "Some of these results are doubtful; see the notes after them.", "structure": {"cell": {"a": 10.077, "b": 10.883, "c": 6.912, "beta": 136.54}, "sites": [["Tl", "4h", 0, 0.2631, 0.5], ["W", "2a", 0, 0, 0], ["Br", "4g", 0, 0.2382, 0], ["Br", "4i", 0.2021, 0, 0.9082], ["Cl", "4i", 0.2859, 0, 0.4904]], "relaxed_in": "r²SCAN+U+rVV10 (U = 3 eV on W)", "starting_structure": "a calculated one from the Alexandria database"}, "values": {"neel_temperature_K": 6.4, "mean_field_temperature_K": 11, "curie_weiss_temperature_K": -23, "model_keeps_the_order": true, "magnon_bandwidth_meV": 4.4, "fastest_magnon_speed_km_per_s": 3.6, "slowest_magnon_speed_km_per_s": 0.72, "mean_spins_with_what_they_induce_μB": {"W": 2.0}, "chief_couplings": [{"pair": "W–W", "distance_Å": 6.91, "neighbours": 2, "spins": "parallel", "J_meV": -0.48}, {"pair": "W–W", "distance_Å": 6.94, "neighbours": 2, "spins": "parallel", "J_meV": -0.32}, {"pair": "W–W", "distance_Å": 7.23, "neighbours": 4, "spins": "opposed", "J_meV": -0.51}, {"pair": "W–W", "distance_Å": 7.42, "neighbours": 4, "spins": "opposed", "J_meV": -0.58}]}, "ground_state": {"method": "r²SCAN+U+rVV10", "program": "dft", "energy_above_hull_meV_per_atom": 0, "magnetic_order": "antiferromagnetic"}, "notes_on_the_results": {"notes": ["They are fitted to E = −Σ J e·e over pairs of unit vectors, so a positive J favours parallel spins. There are 4 couplings, out to 7.4 Å, which take in those of longer bonds. The fit misses the energies by 0.03 meV per spin, where those energies span 4.4 meV per spin.", "All of one atom's couplings add up to: W +2.76 meV. In such a sum each counts as positive where it favours this order. In the model, parallel spins lie 4.4 meV per spin above this order, with the structure held.", "In the model this order is stable against every small turn, so no spiral, canting or other order lies lower.", "Couplings that oppose this order cancel 37% of those that favour it. The Monte Carlo's figure is sensitive to errors in that share.", "The remaining notes are on the crystal's structure and ground state.", "The gap in r²SCAN+U+rVV10 may be too narrow, but a U on Mo or W can also open a gap in a crystal that is really a metal."]}, "run_times": {"this_property": ["r²SCAN+U+rVV10 single point, 13 runs (spin-polarised): from 8 s (18 atoms, 24 k-points) to 49 s (36 atoms, 12 k-points) on 16 vCPUs, summing to 6.2 min.", "UppASD, classical Heisenberg Monte Carlo temperature scan with the model's ground state and spin waves (2 spins and 12 couplings per cell, supercells of some thousands of spins): 24 s on 16 vCPUs (AMD EPYC).", "Together these used 1.8 vCPU-hours."]}}